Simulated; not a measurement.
{"formula": "FeNi3Pt4", "space_group": "I4/mmm", "property": "orbital make-up of the electronic states", "method": {"name": "r²SCAN, with Löwdin's projections of the states", "program": "our DFT code", "known_error": "In our tests on 61 crystals, our DFT code and VASP agreed within 0.05 eV on a centre and 1 point on a share nine times in ten, but another choice of orbitals often changes a share by 10 to 60% of itself, and typically moves a centre by 0.1 eV, or by 0.3 for an early metal's d and 0.7 for a metal's p."}, "notes": ["Our DFT code projects the states on free atoms' orbitals, made orthogonal by Löwdin's method, and our own script averages over energy, so counts and shares are approximate.", "A shell's centre is the mean energy of the middle 80% of its filled states, over all its element's atoms, and its marks are the means around their 10% and 90% points. Its count includes its share of the bonds, so a formally empty shell has one too.", "Energies are from the Fermi level, and states are counted down to −12 eV. A shell may have gaps between its marks, so its centre is a mean and needn't be a level. Weight in a distant band can pull a mark far out, and the centre too.", "Densities of states are of both spins, and are converged to about 5%, except beside narrow peaks and in dips. Those at the Fermi level are averaged over about 0.1 eV, so beside a steep edge they take in its tail.", "The rest of the states lies in shells that aren't named, such as most elements' outer s, or in no orbital, as between the atoms. Most metals' empty p shells aren't projected on, so their neighbours' counts and shares take in part of that weight.", "These states are calculated without spin–orbit coupling, which would split Pt 5d.", "The remaining notes are on the crystal's structure and ground state.", "r²SCAN can give a metal moments that are too large, or that the real one lacks, and can choose the wrong order."], "structure": {"cell": {"a": 3.839, "c": 14.447}, "sites": [["Fe", "2a", 0, 0, 0], ["Ni", "2b", 0, 0, 0.5], ["Ni", "4e", 0, 0, 0.2515], ["Pt", "8g", 0, 0.5, 0.1248]], "relaxed_in": "r²SCAN", "starting_structure": "a calculated one from the Alexandria database"}, "values": {"filled_shells": {"Fe 3d": {"electrons_per_atom": 6.4, "centre_eV": -3.93, "lower_mark_eV": -6.0, "upper_mark_eV": -1.2}, "Ni 3d": {"electrons_per_atom": 8.7, "centre_eV": -2.09, "lower_mark_eV": -4.4, "upper_mark_eV": -0.7}, "Pt 5d": {"electrons_per_atom": 9.0, "centre_eV": -3.78, "lower_mark_eV": -6.1, "upper_mark_eV": -1.1}}, "states_at_the_fermi_level_per_eV_per_atom": 0.87, "mean_states_per_eV_per_atom_in_ranges_from_the_fermi_level": {"−1.5 to 0 eV": 1.39, "−0.3 to 0 eV": 0.79, "0 to 0.3 eV": 0.83, "0 to 1.5 eV": 0.76}, "shares_at_the_fermi_level_percent": {"Ni 3d": 55, "Pt 5d": 27, "Fe 3d": 7, "the rest": 11}, "states_at_the_fermi_level_per_eV_per_atom_of_its_element": {"Fe 3d": 0.45, "Ni 3d": 1.28, "Pt 5d": 0.48}}, "ground_state": {"method": "r²SCAN", "program": "our DFT code", "energy_above_hull_meV_per_atom": 0, "magnetic_order": "ferromagnetic"}, "notes_on_the_results": {"notes": ["Within 1.5 eV of the Fermi level the density of states, per eV and atom and averaged over about 0.1 eV, is highest (2.14) at −1.45 eV. Within 1.5 eV of the Fermi level it is lowest (0.31) at the upper end of that range."]}, "run_times": {"this_property": ["Our DFT code, r²SCAN single point with density of states (8 atoms, 10×10×10 k-mesh, 18×18×18 k-mesh for the density of states, spin-polarised): 65 s on 16 vCPUs (AMD EPYC)."]}}